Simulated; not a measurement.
{"formula": "LiMg2InSe4", "space_group": "Pmn2_1", "property": "doping limits", "method": {"name": "r²SCAN+rVV10 supercells of the charged native defects, at one k-point, corrected for their size, and set against HSE06's band edges", "program": "VASP 6.6.1, with our DFT code for the band edges and the permittivity, and pydefect 0.10.1 for the correction", "known_error": "Where two crystals' limits differed by 0.75 eV or more, the one with the lower value had reached the higher measured carrier density in 26 of 26 p-type pairs, mostly against three oxides, and 36 of 47 n-type ones, and in wide gaps the limits can be too hopeful by 0.7 eV or more."}, "notes": ["The limits are from vacancies of Li, Mg, In and Se; interstitial Li, Mg, In and Se; the antisites Se on Li, Se on Mg, Se on In, Li on Se, Mg on Se, Mg on Li, In on Se, In on Li, In on Mg, Li on Mg, Li on In and Mg on In. Net charges are in brackets, with any spin. With its electrons paired, each is taken at its usual charges, or, if it has none, at growing charges of both signs, up to one that is too great for it, and beyond 4 only as far as its ions' full charges lead. Unpaired electrons are tried where one of those states has a level for them. A listed state needn't be the defect's stable one anywhere in the gap, and at a high charge may include carriers that the host traps beside it. The supercell has 48 atoms, and its images lie 9.9 Å apart. There, at one mean-value k-point, away from Γ, VASP relaxed 151 defect structures with PBEsol, and then, with r²SCAN+rVV10, each defect's best at each charge that it held. A relaxation stops, often at its first step in the second functional, once it is predicted to gain under 4 meV more in the first or 8 meV in the second, and that gain is counted. One that runs out of steps may have up to 50 meV left. The size correction (after Kumagai and Oba) uses a static permittivity of 7.0 to 7.6 by axis.", "A limit is the Fermi level at which the first of these native defects costs nothing, and says nothing of whether a dopant dissolves or is shallow.", "The remaining notes are on the crystal's structure and ground state.", "The gap in r²SCAN+rVV10 is typically 20 to 30% too narrow, by our tests."], "structure": {"cell": {"a": 8.431, "b": 7.248, "c": 6.813}, "sites": [["Li", "2a", 0, 0.1624, 0], ["Mg", "4b", 0.2486, 0.3324, 0.4988], ["In", "2a", 0, 0.8309, 0.4977], ["Se", "2a", 0, 0.1668, 0.6269], ["Se", "2a", 0, 0.8313, 0.1171], ["Se", "4b", 0.246, 0.3326, 0.1211]], "relaxed_in": "r²SCAN+rVV10", "starting_structure": "a calculated one from the Alexandria database"}, "values": {"host_band_gap_eV": 3.11, "p_type_limit_above_valence_band_eV": 1.09, "n_type_limit_below_conduction_band_eV": 0.62, "growth_for_these_limits": "the best for each doping"}, "ground_state": {"method": "r²SCAN+rVV10", "program": "our DFT code", "energy_above_hull_meV_per_atom": 13, "magnetic_order": "none"}, "notes_on_the_results": {"notes": ["Aligned by the mean electrostatic potential, HSE06's valence-band top lies 0.32 eV below r²SCAN+rVV10's, and its conduction-band bottom 0.15 eV above r²SCAN+rVV10's, whose gap is 2.64 eV with the supercell's settings. The chemical potentials are bounded by the crystal's competing phases, calculated in our DFT code with r²SCAN+rVV10 at 0 K. Any lower form of its own formula is ignored. These energies put the crystal 13 meV per atom above its competing phases of other formulas, which is within the functional's error, so it is taken as level with them, which narrows the chemical potentials' range or fixes them.", "p-type limit: 1.09 eV, counted from the valence-band top into the gap. With the Fermi level there, In on Mg (+) costs nothing. This is with chemical potentials, counted from the elements at 0 K, of −2.10 eV for Li, −2.88 eV for Mg, −1.88 eV for In and −0.07 eV for Se, in equilibrium with solid MgSe from the Materials Project, solid LiInSe₂ from the Materials Project, solid Li₂Se from the Materials Project and solid MgSe₂ from the Materials Project.", "In that growth, with the Fermi level at the valence-band top, the formation energies, in the order in which the donors would pin it, are −1.09 eV for In on Mg (+), −1.03 eV for Mg on Li (+), −0.77 eV for interstitial Li (+), −1.35 eV for In on Li (2+), −0.78 eV for interstitial Mg (2+), −0.14 eV for interstitial In (3+), 0.24 eV for Se on Mg (2+), 0.38 eV for Li on Se (3+), 0.34 eV for the Se vacancy (2+), 0.42 eV for Se on Li (2+, spin 1/2), 0.88 eV for Mg on Se (4+), 0.67 eV for Se on Li (3+), 0.72 eV for interstitial In (2+, spin 1/2), 1.09 eV for In on Se (3+), 0.83 eV for Se on In (2+, spin 1/2), 0.63 eV for In on Li (+, spin 1/2), 0.65 eV for Se on In (+), 1.35 eV for Li on Se (2+, spin 1/2), 0.70 eV for Se on Mg (+, spin 1/2), 2.15 eV for Mg on Se (3+, spin 1/2), 0.86 eV for Se on Li (+), 2.20 eV for In on Se (2+, spin 1/2), 2.52 eV for Mg on Se (2+), 1.71 eV for the Se vacancy (+, spin 1/2), 1.78 eV for interstitial In (+), 2.26 eV for Li on Se (+), 3.73 eV for In on Se (+) and 4.73 eV for Mg on Se (+, spin 1/2). Where a defect costs more at a greater charge, by these energies it never takes that charge with the Fermi level in the gap. For Se on Mg (4+), a lower form of Li on Se (+), a lower form of Li on Se (3+), a lower form of Mg on Se (2+), a lower form of Mg on Se (3+, spin 1/2), a lower form of In on Se (+), In on Se (5+) and In on Se (4+) there is only a rough estimate from PBEsol, by which each would pin the Fermi level later. In on Mg (+) has 4 Se at 2.61 Å, where Mg had 4 Se at 2.57 Å.", "n-type limit: 0.62 eV, counted from the conduction-band bottom into the gap. With the Fermi level there, Li on Mg (−) costs nothing. This is with chemical potentials, counted from the elements at 0 K, of −1.49 eV for Li, −1.64 eV for Mg, 0.00 eV for In and −1.31 eV for Se, in equilibrium with elemental In, solid MgSe from the Materials Project, solid LiInSe₂ from the Materials Project and solid InSe from the Materials Project.", "In that growth, with the Fermi level at the conduction-band bottom, the formation energies, in the order in which the acceptors would pin it, are −0.62 eV for Li on Mg (−), −0.56 eV for Mg on In (−), −0.20 eV for Li on In (2−), −0.03 eV for the Li vacancy (−), 0.15 eV for the Mg vacancy (2−), 1.61 eV for the In vacancy (3−), 0.72 eV for In on Mg (−), 1.48 eV for interstitial Se (2−), 2.65 eV for Se on Li (3−), 3.12 eV for In on Se (3−), 3.23 eV for Li on Se (3−), 2.30 eV for the Se vacancy (2−), 2.36 eV for the In vacancy (2−, spin 1/2), 2.37 eV for Se on Mg (2−), 2.47 eV for In on Se (2−, spin 1/2), 2.60 eV for Se on Li (2−, spin 1/2), 1.57 eV for Li on In (−, spin 1/2), 1.80 eV for the Mg vacancy (−, spin 1/2), 2.00 eV for the Se vacancy (−, spin 1/2), 4.21 eV for Mg on Se (2−), 2.27 eV for Se on Li (−), 2.35 eV for interstitial Se (−, spin 1/2), 2.91 eV for In on Se (−), 3.24 eV for Se on Mg (−, spin 1/2), 3.44 eV for Li on Se (−) and 4.03 eV for Mg on Se (−, spin 1/2). Where a defect costs more at a greater charge, by these energies it never takes that charge with the Fermi level in the gap. For a lower form of Li on Se (−), Li on Se (2−), Li on Se (4−), a lower form of Mg on Se (2−), Mg on Se (4−) and a lower form of In on Se (3−) there is only a rough estimate from PBEsol, by which each would pin the Fermi level later. Li on Mg (−) has 4 Se at 2.51 to 2.53 Å, where Mg had 4 Se at 2.57 Å.", "HSE06 often falls short in a gap this wide. DD-RSH-CAM, a hybrid whose exact exchange follows the crystal's screening in r²SCAN, puts the band edges 3.9 eV apart, by our DFT code and without spin–orbit coupling. With its edges in place of HSE06's, the same defects would give a p-type limit of 1.53 eV and an n-type limit of 0.99 eV. In our tests on four oxides and nitrides, published n-type limits lay within about 0.2 eV of DD-RSH-CAM's, and three p-type ones between the two hybrids'.", "Se on In (3+) is left out, since it doesn't hold that charge here, and takes electrons from the valence band or from distant atoms. Se on Mg (4−) is left out, since it doesn't hold that charge here, and gives electrons to the conduction band or to distant atoms. Whether a defect holds a charge was tested only in PBEsol or r²SCAN, so a state that is left out might be held with the Fermi level between r²SCAN's band edge and HSE06's."]}, "run_times": {"this_property": ["Our DFT code, r²SCAN single point, 2 runs (16 atoms): 16 s (24 k-points) and 33 s (96 k-points) on 4 vCPUs (Intel Xeon).", "Our DFT code, r²SCAN single point with band energies (16 atoms, 24 k-points, bands at 54 k-points): 28 s on 16 vCPUs (Intel Xeon).", "Our DFT code, r²SCAN single point with band energies, 2 runs (16 atoms, bands at 4 k-points): 20 s (24 k-points) and 26 s (54 k-points) on 4 vCPUs (Intel Xeon).", "Our DFT code, HSE06 single point with band energies (16 atoms, 36 k-points, bands at 2 k-points): 3.5 min on 16 vCPUs (Intel Xeon).", "Our DFT code, r²SCAN DFPT Γ-point phonons, permittivity and Born charges with their ground state (16 atoms, 36 k-points, further k-points of its own for the field's response): 2.1 min on 16 vCPUs (Intel Xeon).", "pydefect, finite-size charge corrections, 205 runs: 2 to 4 s each on 4 vCPUs, summing to 8.5 min.", "Our DFT code, r²SCAN DFPT permittivity and Born charges with their ground state (16 atoms, 36 k-points, further k-points of its own for the field's response): 49 s on 16 vCPUs (Intel Xeon).", "Our DFT code, RPA@r²SCAN dielectric matrix at one q-point with its ground state (16 atoms, 2 k-points, 1,737 empty bands, 150 eV screening cutoff): 91 s on 16 vCPUs (Intel Xeon).", "Our DFT code, DD-RSH-CAM single point (16 atoms, 36 k-points): 3.4 min on 16 vCPUs (Intel Xeon).", "Our DFT code, DD-RSH-CAM's screened stand-in single point with band energies (16 atoms, 36 k-points, bands at 2 k-points): 5.3 min on 16 vCPUs (Intel Xeon).", "Its runs, timed or not, include those on the perfect crystal, and any on an element, but not those behind its hull of competing phases."]}}